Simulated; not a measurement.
{"material": "amorphous SiO₂/largely crystalline HfO₂ with an oxide layer of 50% La and 50% Nb", "family": "dipole layers between amorphous silica and largely crystalline hafnia", "design": {"dopant": "La", "codopant": "Nb", "share": 50}, "added_cations_1e14_per_cm2": {"La": 3.63, "Nb": 3.63}, "method": "Learned potentials made this structure. NEP89 quenched the two films, and PET-MAD relaxed them, and then, with every mass set to 25 u, melted the middle of the stack at 5000 K, held it at 3200 K for 4.5 ps, cooled it to 1400 K in 9 ps and then to 100 K, and relaxed it. r²SCAN at 500 eV (PAW, Γ point, dipole correction) then relaxed it for up to 12 steps, towards 0.12 eV/Å. Atoms tagged 0 stayed where the potentials put them, and those tagged 2 moved as one body. The undoped stacks' and crystalline oxides' values were calculated beforehand in the DFT code, with the same PAW files. A threshold shift is the vacuum step of a blank, which is the same stack with a layer of HfO₂, less this stack's.", "check_against_measurements": "This method missed its check: for six elements, differences between mean shifts were 0.32 V off, where 0.25 was allowed and predicting no change gives 0.44. That supports a large change's direction, and not its size. The other quantities are unchecked. No measured shift was compared for Nb.", "limits": "There is no silicon channel, gate metal or fixed charge, and the layer was put at the interface by hand. The potentials have no explicit long-range electrostatics. PET-MAD's energies favour large dipoles more than r²SCAN's do, so it probably exaggerates differences between layers. The slab's free faces can set its gap. The melt's height is fixed by an assumed volume for each oxide, which the added thickness mostly repeats.", "note": "This is one small glass. Its step scatters from glass to glass by 0.6 to 1.2 V, depending on the layer, so only the mean of many is a prediction. A state's shares are as the DFT code divides it among the atoms, and another division would give other shares.", "zero_of_the_shifts": "The blank only adds HfO₂ to HfO₂, which should shift nothing, yet its vacuum step lies 0.26 ± 0.05 V from that of the stack with no layer, for an unknown cause. So the zero of these shifts is unsure by about that much, and those from the blank were mostly more negative than the measured ones.", "threshold_shift_of_all_cells_V": {"mean": -0.347, "standard_error": 0.067, "cells": 127, "mean_from_the_stack_with_no_layer": -0.077}, "r2SCAN": {"vacuum_step_hafnia_less_silica_eV": -1.733, "slab_gap_eV": 2.7, "highest_filled_state_shares": {"O": 0.93, "Si": 0.03, "Hf": 0.0, "La": 0.04, "Nb": 0.0}, "lowest_empty_state_shares": {"O": 0.31, "Si": 0.0, "Hf": 0.06, "La": 0.01, "Nb": 0.63}, "threshold_shift_V": -0.191, "largest_force_left_eV_per_angstrom": 0.095, "dopants": {"La": {"effective_coordination_number": 4.88, "oxygen_bond_angstrom": 2.4, "share_of_its_oxygens_on_Si": 0.39, "share_of_its_oxygens_on_Hf": 0.44}, "Nb": {"effective_coordination_number": 5.3, "oxygen_bond_angstrom": 1.957, "share_of_its_oxygens_on_Si": 0.1, "share_of_its_oxygens_on_Hf": 0.7}}, "Si_O_Si_bridges": 43, "oxygens_on_one_Si": 10, "O_O_bonds": 0}, "structure_from_the_learned_potentials": {"cell_angstrom": [10.5, 10.5, 30.0], "elements": "O O O O O Si O Si O O O O Si O Si O Si O Si O O O O Si O Si Si Si O Si O O O Si O Si Si O Si Si O O Si O O Si O Si O O O O O O O Si Si O O O O Si O O O O O O Si O O Si O O O O Hf O Hf Hf Hf Hf O O O O O O O Hf O O O O O O Hf O Hf Hf O O O O O O Hf O O O O Hf O Hf O O O Hf O Hf O O O O Hf O O O O O Hf Hf Hf O O Hf Hf O O Hf O Hf Hf Hf O O O O La O O Nb O O La O O Nb O O La O Nb O O Nb La O", "tags": "111010001010100110011111111010010001111111010010001100111010000001000010112111222221212221211121221211112122112121212222221122122212111112112112111111111111111111111111", "positions_angstrom": [[4.121, 1.947, 10.269], [2.529, 7.771, 10.106], [5.726, 5.912, 11.755], [7.817, 4.798, 8.15], [0.304, 4.047, 12.256], [1.522, 1.25, 6.399], [5.402, 3.393, 7.893], [4.64, 0.647, 6.53], [6.102, 9.596, 13.12], [2.52, 8.545, 5.579], [4.121, 4.703, 9.936], [1.077, 5.396, 6.88], [4.366, 0.506, 9.563], [9.558, 6.74, 8.111], [8.636, 4.002, 6.994], [9.523, 1.014, 9.668], [2.676, 7.611, 11.719], [3.071, 0.876, 6.285], [10.462, 2.067, 8.753], [3.736, 8.75, 12.284], [0.598, 0.28, 15.604], [7.472, 6.532, 9.929], [4.384, 0.938, 12.683], [10.012, 3.936, 10.848], [10.303, 1.429, 12.271], [3.501, 9.542, 17.088], [4.859, 9.923, 12.171], [1.106, 8.886, 6.296], [8.242, 5.389, 12.33], [4.436, 5.568, 5.898], [0.708, 10.421, 5.836], [0.545, 3.064, 9.901], [4.964, 9.688, 5.897], [10.241, 6.297, 6.692], [1.336, 2.779, 5.794], [7.493, 10.389, 13.389], [4.401, 5.093, 11.476], [7.836, 0.702, 11.993], [3.794, 2.208, 11.838], [9.055, 1.448, 11.212], [3.229, 6.078, 12.042], [9.772, 5.319, 10.106], [2.011, 4.146, 6.426], [8.851, 9.617, 13.821], [1.316, 8.785, 7.923], [4.153, 4.334, 8.378], [2.237, 2.259, 12.09], [5.995, 3.208, 6.369], [0.04, 7.7, 5.914], [4.352, 5.691, 7.519], [2.995, 8.657, 15.862], [7.041, 0.794, 14.766], [7.597, 3.036, 6.263], [9.241, 5.176, 6.024], [2.942, 10.25, 9.424], [0.832, 2.586, 12.795], [7.264, 6.407, 11.556], [9.753, 3.099, 7.735], [7.693, 7.827, 12.15], [5.626, 4.54, 5.504], [3.855, 8.33, 7.818], [4.02, 8.399, 6.188], [4.667, 7.1, 5.452], [5.421, 1.825, 5.765], [1.115, 1.322, 7.944], [5.252, 10.116, 10.598], [2.792, 3.655, 7.779], [5.012, 0.698, 8.115], [2.661, 8.774, 8.84], [3.067, 4.83, 5.384], [2.763, 0.521, 17.197], [8.626, 5.834, 9.08], [9.26, 8.239, 20.776], [2.334, 5.804, 17.039], [2.233, 2.005, 24.615], [2.292, 3.037, 20.579], [4.042, 4.329, 20.532], [5.865, 0.331, 20.97], [7.483, 8.402, 24.188], [2.231, 5.816, 23.092], [0.482, 8.403, 24.19], [0.483, 3.152, 24.19], [7.483, 6.929, 22.8], [7.474, 2.713, 19.117], [0.482, 9.654, 22.605], [0.435, 8.107, 18.823], [0.483, 1.681, 22.8], [5.734, 7.257, 24.614], [0.483, 4.404, 22.607], [2.124, 6.875, 19.175], [9.23, 9.696, 24.561], [7.584, 8.902, 16.081], [10.479, 5.287, 14.82], [2.32, 5.603, 20.967], [9.231, 2.005, 24.614], [9.098, 0.28, 20.671], [3.983, 8.402, 24.191], [7.481, 1.679, 22.8], [1.384, 1.969, 16.145], [5.732, 5.816, 23.092], [5.69, 2.944, 20.794], [0.005, 7.891, 15.345], [5.736, 5.444, 21.001], [3.313, 3.125, 15.794], [2.232, 7.255, 24.616], [5.611, 8.306, 20.236], [5.731, 0.566, 23.089], [9.232, 7.255, 24.615], [7.794, 8.158, 18.743], [0.548, 0.557, 18.959], [3.98, 4.402, 22.609], [0.449, 9.442, 20.406], [7.482, 9.653, 22.604], [9.616, 9.559, 15.67], [3.98, 9.652, 22.607], [9.801, 2.934, 19.991], [2.23, 9.697, 24.564], [2.232, 0.567, 23.09], [0.483, 6.93, 22.801], [9.232, 0.567, 23.089], [5.732, 2.006, 24.615], [5.732, 4.448, 24.566], [2.233, 8.248, 20.695], [9.201, 5.43, 20.94], [7.482, 3.151, 24.19], [3.982, 1.68, 22.801], [10.094, 2.868, 16.848], [3.982, 6.928, 22.804], [7.48, 4.403, 22.607], [2.229, 4.447, 24.567], [7.411, 4.298, 20.492], [9.232, 5.816, 23.091], [7.453, 9.306, 20.419], [7.76, 4.147, 15.438], [4.165, 0.511, 19.26], [3.962, 9.407, 20.508], [2.384, 1.511, 19.191], [9.232, 4.445, 24.563], [2.2, 0.276, 20.924], [9.131, 1.399, 18.913], [5.733, 9.697, 24.563], [0.614, 4.229, 20.562], [9.244, 6.761, 19.199], [3.982, 3.151, 24.191], [4.454, 3.647, 12.306], [9.239, 5.956, 17.257], [5.166, 9.58, 16.985], [8.773, 0.462, 17.063], [5.866, 7.012, 18.139], [1.346, 7.659, 12.604], [1.879, 3.028, 17.921], [6.878, 10.498, 16.688], [3.37, 8.565, 18.464], [7.449, 5.591, 19.036], [1.97, 6.921, 14.954], [5.94, 1.742, 17.148], [7.108, 0.211, 18.837], [9.436, 4.532, 16.118], [5.109, 4.878, 16.664], [0.555, 5.586, 19.129], [9.542, 7.064, 13.174], [3.896, 5.672, 18.983], [5.776, 1.698, 19.341], [4.258, 3.055, 18.805], [1.01, 2.679, 14.359], [3.432, 4.29, 17.287], [5.819, 3.071, 15.215], [8.666, 3.019, 10.991]]}, "structure_after_r2SCAN": {"cell_angstrom": [10.5, 10.5, 30.0], "elements": "O O O O O Si O Si O O O O Si O Si O Si O Si O O O O Si O Si Si Si O Si O O O Si O Si Si O Si Si O O Si O O Si O Si O O O O O O O Si Si O O O O Si O O O O O O Si O O Si O O O O Hf O Hf Hf Hf Hf O O O O O O O Hf O O O O O O Hf O Hf Hf O O O O O O Hf O O O O Hf O Hf O O O Hf O Hf O O O O Hf O O O O O Hf Hf Hf O O Hf Hf O O Hf O Hf Hf Hf O O O O La O O Nb O O La O O Nb O O La O Nb O O Nb La O", "tags": "111010001010100110011111111010010001111111010010001100111010000001000010112111222221212221211121221211112122112121212222221122122212111112112112111111111111111111111111", "positions_angstrom": [[4.219, 1.939, 10.257], [2.558, 7.762, 10.099], [5.78, 5.89, 11.769], [7.817, 4.798, 8.15], [0.422, 4.109, 12.195], [1.522, 1.25, 6.399], [5.402, 3.393, 7.893], [4.64, 0.647, 6.53], [6.199, 9.649, 13.138], [2.52, 8.545, 5.579], [4.138, 4.708, 9.937], [1.077, 5.396, 6.88], [4.407, 0.484, 9.571], [9.558, 6.74, 8.111], [8.636, 4.002, 6.994], [9.556, 1.036, 9.699], [2.759, 7.625, 11.703], [3.071, 0.876, 6.285], [10.462, 2.067, 8.753], [3.845, 8.729, 12.285], [1.006, 0.357, 15.366], [7.489, 6.531, 9.946], [4.432, 0.932, 12.673], [10.084, 3.978, 10.82], [10.345, 1.53, 12.321], [3.884, 9.533, 17.016], [4.947, 9.926, 12.174], [1.106, 8.886, 6.296], [8.302, 5.415, 12.35], [4.436, 5.568, 5.898], [0.708, 10.421, 5.836], [0.577, 3.089, 9.861], [4.964, 9.688, 5.897], [10.241, 6.297, 6.692], [1.336, 2.779, 5.794], [7.631, 10.393, 13.335], [4.448, 5.085, 11.474], [7.881, 0.765, 11.964], [3.859, 2.199, 11.813], [9.117, 1.513, 11.23], [3.295, 6.091, 12.046], [9.802, 5.355, 10.092], [2.011, 4.146, 6.426], [9.045, 9.653, 13.646], [1.316, 8.785, 7.923], [4.153, 4.334, 8.378], [2.289, 2.235, 11.967], [5.995, 3.208, 6.369], [0.04, 7.7, 5.914], [4.352, 5.691, 7.519], [3.388, 8.659, 15.785], [7.322, 0.812, 14.72], [7.597, 3.036, 6.263], [9.241, 5.176, 6.024], [2.97, 10.24, 9.446], [0.954, 2.658, 12.75], [7.309, 6.421, 11.578], [9.753, 3.099, 7.735], [7.729, 7.845, 12.161], [5.626, 4.54, 5.504], [3.855, 8.33, 7.818], [4.02, 8.399, 6.188], [4.667, 7.1, 5.452], [5.421, 1.825, 5.765], [1.115, 1.322, 7.944], [5.315, 10.099, 10.592], [2.792, 3.655, 7.779], [5.012, 0.698, 8.115], [2.661, 8.774, 8.84], [3.067, 4.83, 5.384], [3.137, 0.504, 17.113], [8.626, 5.834, 9.08], [9.67, 8.202, 20.706], [2.738, 5.798, 16.925], [2.659, 1.96, 24.53], [2.72, 3.018, 20.462], [4.461, 4.315, 20.438], [6.285, 0.314, 20.885], [7.909, 8.357, 24.103], [2.657, 5.771, 23.008], [0.908, 8.358, 24.106], [0.909, 3.107, 24.105], [7.909, 6.884, 22.715], [7.912, 2.675, 19.087], [0.908, 9.609, 22.521], [0.848, 8.078, 18.762], [0.909, 1.636, 22.715], [6.159, 7.212, 24.529], [0.909, 4.359, 22.522], [2.536, 6.856, 19.1], [9.656, 9.651, 24.476], [7.937, 8.956, 15.95], [10.798, 5.384, 14.72], [2.743, 5.576, 20.883], [9.657, 1.96, 24.529], [9.508, 0.246, 20.594], [4.409, 8.357, 24.106], [7.907, 1.635, 22.715], [1.797, 2.007, 16.004], [6.158, 5.771, 23.007], [6.097, 2.928, 20.735], [0.244, 8.012, 15.271], [6.153, 5.432, 20.916], [3.718, 3.136, 15.665], [2.658, 7.211, 24.531], [6.018, 8.298, 20.142], [6.157, 0.522, 23.005], [9.658, 7.21, 24.53], [8.211, 8.145, 18.657], [0.954, 0.497, 18.876], [4.406, 4.357, 22.524], [0.862, 9.402, 20.331], [7.908, 9.608, 22.519], [9.944, 9.731, 15.443], [4.406, 9.607, 22.522], [10.28, 2.884, 19.877], [2.656, 9.652, 24.479], [2.657, 0.522, 23.006], [0.908, 6.885, 22.716], [9.658, 0.522, 23.004], [6.158, 1.961, 24.53], [6.157, 4.403, 24.481], [2.65, 8.219, 20.631], [9.622, 5.391, 20.851], [7.908, 3.107, 24.106], [4.408, 1.635, 22.716], [10.54, 2.887, 16.762], [4.408, 6.884, 22.719], [7.906, 4.358, 22.522], [2.655, 4.402, 24.482], [7.824, 4.287, 20.409], [9.658, 5.771, 23.006], [7.864, 9.275, 20.339], [8.178, 4.123, 15.364], [4.565, 0.517, 19.186], [4.367, 9.394, 20.418], [2.77, 1.476, 19.088], [9.658, 4.4, 24.479], [2.616, 0.248, 20.838], [9.554, 1.363, 18.837], [6.159, 9.653, 24.478], [1.04, 4.208, 20.474], [9.662, 6.738, 19.113], [4.408, 3.106, 24.106], [4.501, 3.64, 12.297], [9.633, 5.944, 17.182], [5.546, 9.578, 16.948], [9.174, 0.496, 16.961], [6.279, 7.001, 18.043], [1.433, 7.704, 12.587], [2.33, 3.016, 17.815], [7.244, 10.497, 16.67], [3.752, 8.57, 18.396], [7.857, 5.564, 18.949], [2.211, 6.997, 14.891], [6.331, 1.751, 17.094], [7.518, 0.188, 18.756], [9.847, 4.533, 16.031], [5.52, 4.879, 16.562], [0.975, 5.563, 19.039], [9.642, 7.092, 13.151], [4.294, 5.663, 18.884], [6.179, 1.7, 19.269], [4.718, 3.083, 18.711], [1.29, 2.826, 14.288], [3.84, 4.29, 17.184], [6.211, 3.073, 15.123], [8.731, 3.078, 10.996]]}, "run_times": ["melt and quench of 2 cells with the learned potential PET-MAD, 64 runs (168 atoms): 2,417 to 5,120 s each on 4 vCPUs (AMD EPYC, Intel Xeon).", "r²SCAN relaxation, 127 runs (168 atoms): 125 to 1,059 s each on 16 vCPUs (AMD EPYC, Intel Xeon).", "HSE06 single point, 4 runs (168 atoms): 414 to 1,059 s each on 16 vCPUs (AMD EPYC, Intel Xeon)."]}